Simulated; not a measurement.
{"formula": "In2BiSe", "space_group": "I4_1/amd", "property": "plasma frequency and Fermi velocity", "method": {"name": "r²SCAN+rVV10", "program": "The DFT code and BoltzTraP2 26.3.1", "known_error": "In our tests on 28 metals, its plasma frequencies missed the measured ones by 13% in the median and were mostly too high, most of all in the magnets Fe and FeSn, at 1.7 and 2.6 times the measured."}, "notes": ["BoltzTraP2 interpolated the bands from 100 irreducible k-points. The sums over the Fermi surface are at 300 K, without spin–orbit coupling. The plasma frequency is Drude's, unscreened. All electrons are taken to have one mean free path λ, which isn't calculated. Correlations that make electrons heavier are left out."], "structure": {"origin_choice": 2, "cell": {"a": 6.048, "c": 11.969}, "sites": [["In", "8e", 0, 0.25, 0.1369], ["Bi", "4a", 0, 0.75, 0.125], ["Se", "4b", 0, 0.25, 0.375]], "relaxed_in": "r²SCAN+rVV10", "starting_structure": "a calculated one from the Alexandria database"}, "values": {"plasma_frequency_eV": 5.06, "rms_fermi_velocity_1e5_m_per_s": 9.58, "resistivity_times_mean_free_path_1e-16_ohm_m2": 19.6, "lowest_plasma_frequency_eV": 4.72, "highest_plasma_frequency_eV": 5.22, "resistivity_times_mean_free_path_along_best_axis_1e-16_ohm_m2": 18.0, "resistivity_times_mean_free_path_along_worst_axis_1e-16_ohm_m2": 23.9}, "ground_state": {"method": "r²SCAN+rVV10", "program": "dft", "energy_above_hull_meV_per_atom": 44, "magnetic_order": "none"}, "notes_on_the_results": {"notes": ["The plasma frequency is 5.22 eV in the ab plane and 4.72 along c, with a root mean square of 5.06. On their own k-mesh, these sums have 0.29 states per eV and atom at the Fermi level.", "The resistivity times λ is 18.0 × 10⁻¹⁶ Ω m² in the ab plane and 23.9 along c, with a harmonic mean of 19.6."]}, "run_times": {"this_property": ["r²SCAN+rVV10 single point with band energies (8 atoms, 200 k-points, bands at 46 k-points): 17 s on 4 vCPUs (AMD EPYC).", "r²SCAN+rVV10 single point with band energies, 2 runs (8 atoms, 200 k-points): 10 s (bands at 100 k-points) and 16 s (bands at 320 k-points) on 16 vCPUs (AMD EPYC).", "BoltzTraP2, band interpolation and Boltzmann transport, 2 runs (8 atoms, 6 bands): 8 s (46 irreducible k-points) and 10 s (100 irreducible k-points) on 4 vCPUs (AMD EPYC).", "Together these used 9.3 vCPU-minutes."]}}